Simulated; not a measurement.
{"formula": "NbMnCoRu", "space_group": "F-43m", "property": "Mössbauer parameters", "of": {"nucleus": "99Ru"}, "method": {"name": "r²SCAN", "program": "dft", "known_error": "In our tests its isomer shifts missed 11 measured ones by 0.06 mm/s on average, of a range of 1.9."}, "notes": ["The parameters are for atoms at rest. Velocities are for the γ ray of 89.4 keV.", "The hyperfine field rests on the calculated magnetic order, leaves out its orbital and dipolar parts, which can be as large, and isn't given as a value. In our tests on two oxides, with parallel spins, it was 0.9 and 2.9 times the measured one.", "The isomer shift is against Ru metal, from the density at the nucleus by a straight line that is fitted to the measured shifts of 11 sites. Four of those are complex ions, which we calculated in salts of our own choice.", "The remaining notes are on the crystal's structure and ground state.", "r²SCAN puts the magnetic metals Cr, Fe and Co too low in energy beside many of their compounds, so one that has been made can seem unstable, most of all where that element is among its competing phases.", "r²SCAN can give a metal moments that are too large, or that the real one lacks, and can choose the wrong order."], "structure": {"cell": {"a": 6.093}, "sites": [["Nb", "4a", 0, 0, 0], ["Mn", "4b", 0.5, 0.5, 0.5], ["Co", "4c", 0.25, 0.25, 0.25], ["Ru", "4d", 0.75, 0.75, 0.75]], "relaxed_in": "r²SCAN", "starting_structure": "a calculated one from the Alexandria database"}, "values": {"sites": {"Ru": {"isomer_shift_mm_per_s": 0.04, "quadrupole_coupling_mm_per_s": 0, "contact_hyperfine_field_T": null}}}, "ground_state": {"method": "r²SCAN", "program": "dft", "energy_above_hull_meV_per_atom": 28, "magnetic_order": "ferromagnetic"}, "notes_on_the_results": {"notes": ["At Ru the calculation gives a contact hyperfine field of −27.6 T, counted as positive along the crystal's net spin moment.", "By Löwdin's projections, Ru's d orbitals hold 7.47 electrons. These counts move charge from anions to cations, so they compare only between sites with like neighbours, and to about 0.03 electron."]}, "run_times": {"this_property": ["r²SCAN single point with electric field gradients (4 atoms, 26×26×26 k-mesh, spin-polarised): 71 s on 16 vCPUs (AMD EPYC).", "r²SCAN single point with electric field gradients (4 atoms, 19×19×19 k-mesh, spin-polarised): 86 s on 4 vCPUs (AMD EPYC).", "r²SCAN single point (4 atoms, 16×16×16 k-mesh, spin-polarised): 78 s on 4 vCPUs (AMD EPYC).", "Together these used 30 vCPU-minutes."]}}